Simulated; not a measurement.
{"formula": "MgZnSe2", "space_group": "P3m1", "property": "point defect", "of": {"defect": "Se vacancy", "site": ["Se", "1a", 0, 0, 0.6157]}, "method": {"name": "r²SCAN+rVV10 supercell at one k-point, searched from several starting structures in PBEsol, corrected for its size, and set against HSE06's band edges", "program": "VASP 6.6.1, with our DFT code for the band edges and the permittivity, and pydefect 0.10.1 for the correction", "known_error": "Seven anion vacancies' levels were 0.6 eV from measured ones on average; formation energies were 0.5 eV off for Schottky and Frenkel pairs, nearly all in halides, and a like calculation of neutral oxygen vacancies was 0.8 eV off."}, "notes": ["Charges from +2 to −4 were calculated, in a supercell of 48 atoms whose images lie 10.6 Å apart. There, at one mean-value k-point, away from Γ, VASP relaxed 22 defect structures with PBEsol, and then, with r²SCAN+rVV10, the best at each charge that the defect held. A relaxation stops, often at its first step in the second functional, once it is predicted to gain under 4 meV more in the first or 8 meV in the second, and that gain is counted. One that runs out of steps may have up to 50 meV left. The size correction (after Kumagai and Oba) uses a static permittivity of 8.0 to 8.1 by axis. Of two sites it is on the one that is lowest at a charge of +2, by 0.65 eV in PBEsol. Its other charges were started only there, and on another site its levels may differ.", "The remaining notes are on the crystal's structure and ground state.", "The gap in r²SCAN+rVV10 is typically 20 to 30% too narrow, by our tests."], "caution": "Some of these results are doubtful; see the notes after them.", "structure": {"cell": {"a": 4.086, "c": 6.706}, "sites": [["Mg", "1a", 0, 0, 0], ["Zn", "1b", "1/3", "2/3", 0.4989], ["Se", "1a", 0, 0, 0.6157], ["Se", "1b", "1/3", "2/3", 0.1341]], "relaxed_in": "r²SCAN+rVV10", "starting_structure": "a calculated one from the Open Quantum Materials Database"}, "values": {"host_band_gap_eV": 2.77, "stable_charges": [2, 0, -2], "further_charges_may_be_stable": true, "transition_levels": [{"charges": "+2/0", "above_valence_band_eV": 1.81, "below_conduction_band_eV": 0.97}, {"charges": "0/-2", "above_valence_band_eV": 2.69, "below_conduction_band_eV": 0.09}], "formation_energy_with_fermi_level_at_valence_band_top_eV": {"+2": -1.1, "0": 2.51, "-1": 5.25, "-2": 7.89}, "formation_energy_with_fermi_level_in_mid_gap_eV": 1.67, "growth_for_these_energies": {"favours_the_defect": "most", "chemical_potentials_from_elements_at_0_K_eV": {"Se": -1.66}, "in_equilibrium_with": ["the phases into which the crystal would decompose, in its place", "elemental Zn", "solid ZnSe from the Materials Project"]}, "opposite_growth": {"chemical_potentials_from_elements_at_0_K_eV": {"Se": -0.07}, "in_equilibrium_with": ["the phases into which the crystal would decompose, in its place", "solid MgSe from the Materials Project", "solid MgSe₂ from the Materials Project"], "adds_to_formation_energy_eV": 1.59}}, "ground_state": {"method": "r²SCAN+rVV10", "program": "our DFT code", "energy_above_hull_meV_per_atom": 33, "magnetic_order": "none"}, "notes_on_the_results": {"notes": ["Aligned by the mean electrostatic potential, HSE06's valence-band top lies 0.33 eV below r²SCAN+rVV10's, and its conduction-band bottom 0.21 eV above r²SCAN+rVV10's, whose gap is 2.23 eV with the supercell's settings. Unless it is said below, a deep level stays put while those edges move, so its depth changes by that edge's shift.", "The level (+2/0) takes more than one electron at once (negative U), and there the charge +1 lies 0.34 eV higher with its electron self-trapped (and its self-interaction taken out). The level (0/−2) takes more than one electron at once, but there the charge −1 lies 0.05 eV higher, so near that a negative U isn't shown.", "At a charge of +2, one Mg atom nearby moves 1.2 Å away from the site, and then has 4 Se at 2.46 to 2.83 Å. At a charge of 0, its 3 nearest Zn (at first 2.49 Å away) move by up to 0.7 Å outwards and 0.6 Å inwards, and its nearest Mg (at first 2.58 Å away) moves about 0.35 Å inwards. At a charge of −2, one Zn atom nearby moves 1.4 Å towards the site, and then has 2 Zn at 2.44 to 2.83 Å, 1 Se at 2.64 Å and 1 Mg at 3.05 Å, while one other Zn atom moves 0.8 Å towards the site.", "These energies put the crystal 33 meV per atom above its competing phases of other formulas, so it is taken as level with them, which narrows the chemical potentials' range or fixes them.", "The following capture's numbers are only for information, and aren't settled, since one of its two states is never stable. At a charge of +1 the defect can capture a hole from the valence-band top, which frees 2.14 eV. The atoms then move, by 7.7 amu^½ Å in mass-weighted distance, and give 1.13 eV to phonons, so the emission peaks at 1.01 eV. Of that relaxation, 0.15 eV is the correction for the cell's size, mostly for the ions' polarisation beyond it. The motion and its forces are only those within the cell. By the forces that set off that motion, the phonons' mean energy is 17 meV, and so the Huang–Rhys factor is 68. That makes the band 0.32 eV wide at half its height in the cold, and 0.58 eV at 300 K. The two states' parabolas cross 0.23 eV up, which is the classical barrier to capture without light. Any error in HSE06's gap passes into these energies. This capture is at the level (+2/+1), 2.14 eV above the valence-band top and 0.63 eV below the conduction-band bottom. That isn't among the levels above, since the state at a charge of +1 misses being stable by 0.34 eV where it comes nearest. In that state the electron traps itself. 45% of its orbital is on one Zn, with 30% in all on three Se nearby. The Zn's 3 bonds to Se, of 2.37 Å, lengthen by between 0.16 and 0.19 Å. The Zn moves 0.88 Å relative to those neighbours.", "That near the conduction-band bottom, and at so high a charge, (0/−2) may not lie in the gap at all, given the error of the correction for the cell's size.", "With the Fermi level at the valence-band top, the formation energy is 1.04 eV at a charge of +1, 11.88 eV at −3 and 16.02 eV at −4. By these runs those charges are never stable, and in a larger cell the defect may not keep −3 and −4.", "With the Fermi level less than 0.55 eV above the valence-band top its energy is below zero, so it would form until it had pushed the Fermi level back.", "The level (0/−2) lies inside r²SCAN's own conduction band, and would leave the gap if it moved with that edge to HSE06's. Only the nearest neighbours are listed, so longer bonds may be left out. HSE06 often makes so wide a gap too narrow, by a few tenths of an eV or, in the widest, by over 2 eV, so levels may lie further from one edge or both than is given, and one just inside the true gap may be missed. The edges' error also passes into the formation energies of charged states, and of those with a shallow or localised carrier.", "The remaining notes are on the crystal's structure and ground state.", "Another structure of this formula, one from Alexandria in space group Pna2_1, lies 9 meV per atom below the crystal."]}, "run_times": {"this_property": ["Our DFT code, r²SCAN single point, 2 runs (4 atoms): 5 s (450 k-points) and 6 s (144 k-points) on 4 vCPUs (AMD EPYC).", "Our DFT code, r²SCAN single point with band energies, 2 runs (4 atoms, 144 k-points): 4 s (bands at 4 k-points) and 6 s (bands at 82 k-points) on 4 vCPUs (AMD EPYC).", "Our DFT code, HSE06 single point (4 atoms, 144 k-points): 14 s on 16 vCPUs (AMD EPYC).", "Our DFT code, r²SCAN single point with band energies (4 atoms, 240 k-points, bands at 4 k-points): 7 s on 4 vCPUs (AMD EPYC).", "Our DFT code, r²SCAN DFPT Γ-point phonons, permittivity and Born charges with their ground state (4 atoms, 196 k-points, further k-points of its own for the field's response): 58 s on 4 vCPUs (AMD EPYC).", "pydefect, finite-size charge corrections, 27 runs: 2 to 4 s each on 4 vCPUs (AMD EPYC), summing to 75 s.", "Its runs, timed or not, include those on the perfect crystal, and any on an element, but not those behind its hull of competing phases."]}}